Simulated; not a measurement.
{"formula": "KMnCl3", "space_group": "P4/mbm", "property": "quasiparticle band gap", "method": {"name": "G₀W₀ from r²SCAN, without phonons or spin–orbit coupling, but for the values that name the coupling", "program": "VASP 6.6.1", "known_error": "In our tests on 16 magnetic insulators of 3d metals, G₀W₀ from r²SCAN missed the measured gap, mostly an optical one, by 0.35 eV on average and by 1.1 at worst, and was usually too narrow."}, "notes": ["The d orbitals of Mn are filled as in the ground state, but neither r²SCAN nor G₀W₀ has a U.", "Whether the gap is direct is judged in the zone of the magnetic cell, which is twice as large as the crystal's primitive cell and folds its bands.", "Excitations within a partly filled d shell can absorb light far below this gap.", "VASP gives the quasiparticle levels, in the ground state's magnetic order, and our own scripts extrapolate them in k-points and basis and interpolate them between k-points.", "The remaining notes are on the crystal's structure and ground state.", "r²SCAN+U can choose the wrong magnetic order, or give one to a crystal that really has none."], "caution": "Some of these results are doubtful; see the notes after them.", "structure": {"cell": {"a": 6.979, "c": 5.142}, "sites": [["K", "2c", 0, 0.5, 0.5], ["Mn", "2a", 0, 0, 0], ["Cl", "2b", 0, 0, 0.5], ["Cl", "4g", 0.1939, 0.6939, 0]], "relaxed_in": "r²SCAN+U (U = 1.7 eV on Mn)", "starting_structure": "a calculated one from the Materials Cloud three-dimensional crystals database, as copied in the data set Massive Atomic Diversity"}, "values": {"band_gap_eV": 6.29, "gap_type": "indirect, but nearly direct", "least_direct_gap_eV": 6.33, "numerical_error_eV": 0.17, "band_gap_with_spin_orbit_eV": 6.28, "band_gap_in_r²SCAN_eV": 3.72, "quasiparticle_weight_at_valence_top": 0.73, "quasiparticle_weight_at_conduction_bottom": 0.82}, "ground_state": {"method": "r²SCAN+U", "program": "our DFT code", "energy_above_hull_meV_per_atom": 10, "band_gap_eV": 4.61, "magnetic_order": "antiferromagnetic"}, "notes_on_the_results": {"notes": ["Other k-points, in another valley or along a flat band, lie so near an edge in energy that whether the gap is direct is too close to tell.", "In r²SCAN+U the conduction-band bottom lies elsewhere.", "By their charge within the atoms' spheres, at the nearest k-points that were calculated, the states at the top are 62% Mn d and 24% Cl p, and those at the bottom 17% Mn s and 16% Cl s. At the bottom, most of the charge lies between the spheres. At the k-points that were calculated, the lowest empty level with 35% or more of its charge in d orbitals lies 0.19 eV above the bottom. It has 67% in them, with most on Mn. In r²SCAN a d level is the lowest. In these runs r²SCAN's own gap is 3.72 eV, and these two states lie 4.52 eV apart in it. The electrons' permittivity ε∞, in the RPA on r²SCAN's orbitals, is 2.9 on the finest mesh. The quasiparticles' weights Z are 0.73 at the top and 0.82 at the bottom.", "Convergence: meshes of 2 and 8 k-points, with the screening and the empty bands cut off at 100 eV, put the two edge states 6.16 eV apart. Extrapolating the mesh changes that by 0.00 eV, and extrapolating the basis by +0.13 eV. These steps are numerical, and only their sum is G₀W₀'s gap. The basis's effect was found on a coarse mesh, in the chemical cell with parallel spins, with cutoffs of up to 340 eV, and carried to these states by a fit on their orbitals. The gap's numerical error is about ±0.17 eV, mostly from the basis.", "With spin–orbit coupling and the spins along c, the gap is 6.28 eV and the lowest empty d level lies 0.19 eV above the bottom. The shifts are those of like states in self-consistent r²SCAN+U, at the edges' k-points and others near them in energy. That run has a U of 4 eV, starts from the collinear filling of the d orbitals, and tries no other.", "The remaining notes are on the crystal's structure and ground state.", "The crystal lies 10 meV per atom above another structure of this formula, one from the Materials Project in space group Pnma."]}, "run_times": {"this_property": ["VASP, G₀W₀@r²SCAN quasiparticle energies with ground states in r²SCAN+U and r²SCAN, 2 runs (2 k-points, 100 eV screening cutoff, spin-polarised): 3.6 min (10 atoms, 608 bands) and 23 min (20 atoms, 1,232 bands) on 16 vCPUs (AMD EPYC).", "VASP, G₀W₀@r²SCAN quasiparticle energies with ground states in r²SCAN+U and r²SCAN, 3 runs (spin-polarised): from 27 min (10 atoms, 2 k-points, 2,432 bands, 260 eV screening cutoff) to 68 min (20 atoms, 2×2×2 k-mesh, 1,216 bands, 100 eV screening cutoff) on 32 vCPUs, summing to 2.5 h.", "VASP, r²SCAN+U band energies with and without spin–orbit coupling, including ground states in r²SCAN+U and r²SCAN (20 atoms, 1 k-point, spin-polarised): 31 min on 16 vCPUs (AMD EPYC).", "Together these used 96 vCPU-hours."]}}